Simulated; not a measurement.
{"formula": "LaYRu2Si2", "space_group": "P4mm", "property": "orbital make-up of the electronic states", "method": {"name": "r²SCAN, with Löwdin's projections of the states", "program": "our DFT code", "known_error": "In our tests on 61 crystals, our DFT code and VASP agreed within 0.05 eV on a centre and 1 point on a share nine times in ten, but another choice of orbitals often changes a share by 10 to 60% of itself, and typically moves a centre by 0.1 eV, or by 0.3 for an early metal's d and 0.7 for a metal's p."}, "notes": ["Our DFT code projects the states on free atoms' orbitals, made orthogonal by Löwdin's method, and our own script averages over energy, so counts and shares are approximate.", "A shell's centre is the mean energy of the middle 80% of its filled states, over all its element's atoms, and its marks are the means around their 10% and 90% points. Its count includes its share of the bonds, so a formally empty shell has one too.", "Energies are from the Fermi level, and states are counted down to −12 eV, or −17 for La 5d, Y 4d and Si 3p. A shell may have gaps between its marks, so its centre is a mean and needn't be a level. Weight in a distant band can pull a mark far out, and the centre too.", "Densities of states are of both spins, and are converged to about 5%, except beside narrow peaks and in dips. Those at the Fermi level are averaged over about 0.1 eV, so beside a steep edge they take in its tail.", "The rest of the states lies in shells that aren't named, such as most elements' outer s, or in no orbital, as between the atoms. Most metals' empty p shells aren't projected on, so their neighbours' counts and shares take in part of that weight.", "The d shells of La and Y are wide enough to take in part of the neighbours' states, so their weight in the filled states and at the Fermi level can be too high.", "The f shell of La is empty in the free atom, so its count is mixed in from other states, and its weight in the filled states and at the Fermi level depends much on the projection."], "structure": {"cell": {"a": 4.229, "c": 6.858}, "sites": [["La", "1a", 0, 0, 0], ["Y", "1b", 0.5, 0.5, 0.3693], ["Ru", "2c", 0.5, 0, 0.6651], ["Si", "1a", 0, 0, 0.4942], ["Si", "1b", 0.5, 0.5, 0.8403]], "relaxed_in": "r²SCAN", "starting_structure": "a calculated one from the Open Quantum Materials Database"}, "values": {"filled_shells": {"La 5d": {"electrons_per_atom": 2.3, "centre_eV": -1.98, "lower_mark_eV": -6.2, "upper_mark_eV": -0.2}, "La 4f": {"electrons_per_atom": 0.2, "centre_eV": -1.63, "lower_mark_eV": -4.5, "upper_mark_eV": -0.2}, "Y 4d": {"electrons_per_atom": 1.9, "centre_eV": -2.26, "lower_mark_eV": -6.6, "upper_mark_eV": -0.2}, "Ru 4d": {"electrons_per_atom": 7.5, "centre_eV": -2.57, "lower_mark_eV": -5.0, "upper_mark_eV": -0.9}, "Si 3p": {"electrons_per_atom": 2.8, "centre_eV": -3.18, "lower_mark_eV": -4.9, "upper_mark_eV": -0.9}}, "states_at_the_fermi_level_per_eV_per_atom": 0.74, "mean_states_per_eV_per_atom_in_ranges_from_the_fermi_level": {"−1.5 to 0 eV": 0.85, "−0.3 to 0 eV": 0.73, "0 to 0.3 eV": 0.52, "0 to 1.5 eV": 0.62}, "shares_at_the_fermi_level_percent": {"Ru 4d": 25, "Y 4d": 24, "La 5d": 23, "Si 3p": 15, "La 4f": 2, "the rest": 11}, "states_at_the_fermi_level_per_eV_per_atom_of_its_element": {"La 5d": 1.02, "La 4f": 0.095, "Y 4d": 1.08, "Ru 4d": 0.55, "Si 3p": 0.33}}, "ground_state": {"method": "r²SCAN", "program": "our DFT code", "energy_above_hull_meV_per_atom": 11, "magnetic_order": "none"}, "notes_on_the_results": {"notes": ["Within 1.5 eV of the Fermi level the density of states, per eV and atom and averaged over about 0.1 eV, is highest (1.47) at −1.20 eV. It stays above half of that from −1.98 to −0.98 eV, which reaches beyond those 1.5 eV. Within 1.5 eV of the Fermi level it is lowest (0.37) at +0.35 eV."]}, "run_times": {"this_property": ["Our DFT code, r²SCAN single point with density of states (6 atoms, 405 k-points, 2,560-point k-mesh for the density of states): 49 s on 4 vCPUs (AMD EPYC)."]}}